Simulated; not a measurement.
{"formula": "La4N2Te2S", "space_group": "C2/m", "property": "orbital make-up of the electronic states", "method": {"name": "r²SCAN+rVV10, with Löwdin's projections of the states", "program": "our DFT code", "known_error": "In our tests on 61 crystals, our DFT code and VASP agreed within 0.05 eV on a centre and 1 point on a share nine times in ten, but another choice of orbitals often changes a share by 10 to 60% of itself, and typically moves a centre by 0.1 eV, or by 0.3 for an early metal's d and 0.7 for a metal's p."}, "notes": ["Our DFT code projects the states on free atoms' orbitals, made orthogonal by Löwdin's method, and our own script averages over energy, so counts and shares are approximate.", "A shell's centre is the mean energy of the middle 80% of its filled states, over all its element's atoms, and its marks are the means around their 10% and 90% points. Its count includes its share of the bonds, so a formally empty shell has one too.", "What a shell has below the lowest energy that is counted, as in the 2s bands of N, O and F, is left out, so its count can be short.", "Energies are from the valence-band top, and states are counted down to −12 eV, or −17 for Te 5s. A shell may have gaps between its marks, so its centre is a mean and needn't be a level. Weight in a distant band can pull a mark far out, and the centre too.", "The shares of the highest filled and the lowest empty state are means over any states that are degenerate with them. Those within 0.3 eV can differ, since a flatter band nearby can outweigh that state.", "The rest of the states lies in shells that aren't named, such as most elements' outer s, or in no orbital, as between the atoms. Most metals' empty p shells aren't projected on, so their neighbours' counts and shares take in part of that weight.", "The d shell of La is wide enough to take in part of the neighbours' states, so its weight in the filled states can be too high.", "The f shell of La is empty in the free atom, so its count is mixed in from other states, and its weight in the filled states depends much on the projection.", "r²SCAN puts the empty f levels of La too low, so their share of the lowest empty states can be too high.", "These states are calculated without spin–orbit coupling, which would split Te 5p.", "The remaining notes are on the crystal's structure and ground state.", "Without spin–orbit coupling, a narrow gap in r²SCAN+rVV10 of a compound of Sb, Te, Hg or Tl can be too wide as well as too narrow."], "values": {"filled_shells": {"La 5d": {"electrons_per_atom": 1.7, "centre_eV": -2.45, "lower_mark_eV": -8.1, "upper_mark_eV": -1.0}, "La 4f": {"electrons_per_atom": 0.2, "centre_eV": -1.34, "lower_mark_eV": -4.7, "upper_mark_eV": -0.5}, "N 2p": {"electrons_per_atom": 3.8, "centre_eV": -1.49, "lower_mark_eV": -2.4, "upper_mark_eV": -0.7}, "Te 5s": {"electrons_per_atom": 1.7, "centre_eV": -10.06, "lower_mark_eV": -10.4, "upper_mark_eV": -9.7}, "Te 5p": {"electrons_per_atom": 4.6, "centre_eV": -1.65, "lower_mark_eV": -2.9, "upper_mark_eV": -0.5}, "S 3p": {"electrons_per_atom": 4.6, "centre_eV": -3.03, "lower_mark_eV": -3.6, "upper_mark_eV": -1.5}}, "shares_within_0.3_eV_of_the_valence_band_top_percent": {"Te 5p": 61, "N 2p": 20, "La 4f": 8, "La 5d": 4, "S 3p": 3, "the rest": 4}, "shares_within_0.3_eV_of_the_conduction_band_bottom_percent": {"La 5d": 85, "La 4f": 4, "Te 5p": 3, "N 2p": 3, "S 3p": 1, "the rest": 5}, "shares_of_the_highest_filled_state_percent": {"Te 5p": 56, "N 2p": 25, "La 4f": 8, "S 3p": 4, "La 5d": 2, "the rest": 4}, "shares_of_the_lowest_empty_state_percent": {"La 5d": 91, "La 4f": 3, "N 2p": 2, "Te 5p": 1, "the rest": 4}}, "structure": {"cell": {"a": 15.764, "b": 4.182, "c": 7.666, "beta": 109.65}, "sites": [["La", "4i", 0.21, 0, 0.1558], ["La", "4i", 0.4636, 0, 0.2346], ["N", "4i", 0.3281, 0, 0.0208], ["Te", "4i", 0.1319, 0, 0.5364], ["S", "2a", 0, 0, 0]], "relaxed_in": "r²SCAN+rVV10", "starting_structure": "a calculated one from the Alexandria database"}, "ground_state": {"method": "r²SCAN+rVV10", "program": "our DFT code", "energy_above_hull_meV_per_atom": 0, "magnetic_order": "none"}, "run_times": {"this_property": ["Our DFT code, r²SCAN+rVV10 single point with density of states (9 atoms, 196 k-points, 1,568-point k-mesh for the density of states): 43 s on 16 vCPUs (AMD EPYC)."]}}